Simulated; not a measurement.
{"formula": "SnF4", "space_group": "I4_1/a", "property": "orbital make-up of the electronic states", "method": {"name": "r²SCAN, with Löwdin's projections of the states", "program": "our DFT code", "known_error": "In our tests on 61 crystals, our DFT code and VASP agreed within 0.05 eV on a centre and 1 point on a share nine times in ten, but another choice of orbitals often changes a share by 10 to 60% of itself, and typically moves a centre by 0.1 eV, or by 0.3 for an early metal's d and 0.7 for a metal's p."}, "notes": ["Our DFT code projects the states on free atoms' orbitals, made orthogonal by Löwdin's method, and our own script averages over energy, so counts and shares are approximate.", "A shell's centre is the mean energy of the middle 80% of its filled states, over all its element's atoms, and its marks are the means around their 10% and 90% points. Its count includes its share of the bonds, so a formally empty shell has one too.", "What a shell has below the lowest energy that is counted, as in the 2s bands of N, O and F, is left out, so its count can be short.", "Energies are from the valence-band top, and states are counted down to −12 eV, or −17 for Sn 5s. A shell may have gaps between its marks, so its centre is a mean and needn't be a level. Weight in a distant band can pull a mark far out, and the centre too.", "The shares of the highest filled and the lowest empty state are means over any states that are degenerate with them. Those within 0.3 eV can differ, since a flatter band nearby can outweigh that state.", "The rest of the states lies in shells that aren't named, such as most elements' outer s, or in no orbital, as between the atoms.", "These states are calculated without spin–orbit coupling, which would split Sn 5p.", "The remaining notes are on the crystal's structure and ground state.", "The gap of a halide in r²SCAN is typically 25 to 35% too narrow, by our tests."], "structure": {"origin_choice": 2, "cell": {"a": 4.906, "c": 9.774}, "sites": [["Sn", "4a", 0, 0.25, 0.125], ["F", "16f", 0.1718, 0.0465, 0.3019]], "relaxed_in": "r²SCAN", "starting_structure": "a calculated one from the Alexandria database"}, "values": {"filled_shells": {"Sn 5s": {"electrons_per_atom": 0.6, "centre_eV": -5.78, "lower_mark_eV": -6.6, "upper_mark_eV": -4.7}, "Sn 5p": {"electrons_per_atom": 0.7, "centre_eV": -3.45, "lower_mark_eV": -4.1, "upper_mark_eV": -2.2}, "F 2p": {"electrons_per_atom": 5.6, "centre_eV": -1.66, "lower_mark_eV": -4.1, "upper_mark_eV": -0.3}}, "shares_within_0.3_eV_of_the_valence_band_top_percent": {"F 2p": 99, "the rest": 1}, "shares_within_0.3_eV_of_the_conduction_band_bottom_percent": {"Sn 5s": 63, "F 2p": 24, "Sn 5p": 1, "the rest": 12}, "shares_of_the_highest_filled_state_percent": {"F 2p": 99, "the rest": 1}, "shares_of_the_lowest_empty_state_percent": {"Sn 5s": 66, "F 2p": 22, "the rest": 12}}, "ground_state": {"method": "r²SCAN", "program": "our DFT code", "energy_above_hull_meV_per_atom": 21, "magnetic_order": "none"}, "notes_on_the_results": {"notes": ["The remaining notes are on the crystal's structure and ground state.", "The crystal's relaxation began in space group C2/c with 10 atoms in the primitive cell, and ended within 0.03 Å of the higher symmetry of space group I4_1/a.", "The crystal lies 21 meV per atom above another structure of this formula, a measured one (COD 1528582) in space group I4/mmm."]}, "run_times": {"this_property": ["Our DFT code, r²SCAN single point with density of states (10 atoms, 6×6×6 k-mesh, 13×13×13 k-mesh for the density of states): 12 s on 16 vCPUs (AMD EPYC)."]}}